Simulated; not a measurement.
{"formula": "CaAu3Zn2", "space_group": "Cmcm", "property": "relaxed structure and formation energy", "method": {"name": "r²SCAN", "program": "our DFT code", "known_error": "On alloys and other crystals with few anions or none in our tests, it missed measured formation enthalpies by 0.05 eV per atom and volumes by 1.5% on average. Its competing phases and elements may have used any of our builds. Put on one zero, their energies agreed within 0.13 meV per atom in nine of ten, but about one magnetic run in fifty ended in another state."}, "notes": ["A learned potential took the relaxation's first steps, and DFT finished it. No distortion of lower symmetry was looked for, except any that an order of spins or orbitals brings, so the crystal may be unstable against one.", "The values with spin–orbit coupling rest on a further run, with no atom moved. All the others leave it out.", "The hull is built from a list of measured and predicted phases of these elements, in the same method. Most of those were relaxed by a learned potential and then loosely by DFT, which in a few left the potential's cell as it was.", "In our tests the cohesive energies of 22 transition metals missed by 0.4 eV per atom on average, and a compound carries its elements' errors in proportion.", "The states at the Fermi level are averaged over about 0.1 eV.", "A label such as Au1 counts that element's sites, in the structure's order.", "The formation energy is relative to fcc Ca, fcc Au and hcp Zn.", "Our list of phases has no other structure of this formula, so none was compared."], "structure": {"cell": {"a": 10.244, "b": 8.955, "c": 5.25}, "sites": [["Ca", "4c", 0, 0.2043, 0.25], ["Au", "4c", 0, 0.5581, 0.25], ["Au", "8g", 0.1871, 0.778, 0.25], ["Zn", "8e", 0.2765, 0, 0]], "relaxed_in": "r²SCAN", "before_relaxation": {"source": "a calculated one from the Alexandria database", "space_group": "Cmcm", "cell": {"a": 10.321, "b": 9.078, "c": 5.33}, "sites": [["Ca", "4c", 0, 0.2076, 0.25], ["Au", "4c", 0, 0.5561, 0.25], ["Au", "8g", 0.1863, 0.7773, 0.25], ["Zn", "8e", 0.275, 0, 0]]}}, "values": {"formation_energy_eV_per_atom": -0.497, "energy_above_hull_meV_per_atom": 33, "cohesive_energy_eV_per_atom": 3.05, "band_gap_eV": 0.0, "states_at_fermi_level_per_eV_per_atom": 0.31, "unenhanced_sommerfeld_coefficient_mJ_per_K2_per_mol_of_atoms": 0.73, "density_g_per_cm3": 10.51, "volume_Å3_per_atom": 20.07, "magnetic_order": "none", "formation_energy_with_spin_orbit_eV_per_atom": -0.506, "band_gap_with_spin_orbit_eV": 0.0, "states_at_fermi_level_with_spin_orbit_per_eV_per_atom": 0.34, "dimensions_of_bonding": 3, "is_polar": false, "nearest_neighbours_Å": {"Au–Zn": 2.55, "Ca–Au": 3.17}, "neighbours": {"Ca": "9 Au at 3.17 to 3.38 Å and 4 Zn at 3.62 Å", "Au1": "4 Zn at 2.69 Å, 4 Au (2 at 2.75 and 2 at 2.82 Å) and 3 Ca (1 at 3.17 and 2 at 3.38 Å)", "Au2": "4 Zn (2 at 2.55 and 2 at 2.84 Å), 3 Au (1 at 2.75 and 2 at 2.97 Å) and 3 Ca (2 at 3.25 and 1 at 3.27 Å)", "Zn": "6 Au (2 at 2.55, 2 at 2.69 and 2 at 2.84 Å), 2 Zn at 2.63 Å and 2 Ca at 3.62 Å"}, "lowest_mixture_of_other_formulas": [{"formula": "Ca2Au6Zn3", "space_group": "R-3c", "share_of_atoms": 0.825, "formation_energy_eV_per_atom": -0.567, "structure_is_by_analogy": true}, {"formula": "CaAu4Zn9", "space_group": "I4/mcm", "share_of_atoms": 0.117, "formation_energy_eV_per_atom": -0.314, "structure_is_by_analogy": true}, {"formula": "CaAu2Zn4", "space_group": "P4_2/mnm", "share_of_atoms": 0.058, "formation_energy_eV_per_atom": -0.439, "structure_is_from": "Alexandria"}], "energy_above_that_mixture_meV_per_atom": 33}, "repeats": [{"of": "relaxation and ground state", "report": ["VASP relaxed CaAu₃Zn₂ again in r²SCAN, from our DFT code's structure but with its own starting spins, with VASP's own PAW files and energies of the elements. Our DFT code's values are in brackets.", "It has space group Cmcm, with a = 10.148 Å (10.244 Å), b = 9.000 Å (8.955 Å), c = 5.259 Å (5.250 Å), and no atom shifted by more than 0.031 Å within the cell.", "Formation energy: −0.497 eV per atom (−0.497).", "Volume: 20.01 Å³ per atom (20.07).", "Gap: 0.00 eV (0.00)."], "run_times": {"this_calculation": ["The learned potential PET-OMat, finite-difference Hessian to precondition DFT's relaxation, 2 runs (12 atoms): 12 to 13 s each on 4 vCPUs (AMD EPYC)."]}}], "notes_on_the_results": {"notes": ["No lower state came from starting with parallel spins."]}, "run_times": {"relaxation_and_ground_state": ["The learned potential PET-MAD, first guess at the structure, which DFT may not use (12 atoms): 14 s on 4 vCPUs (AMD EPYC).", "Our DFT code, r²SCAN single point, 5 runs (12 atoms): from 16 s (48 k-points, spin-polarised) to 27 s (360 k-points) on 4 vCPUs (AMD EPYC), summing to 93 s.", "Our DFT code, r²SCAN relaxation, 2 runs (12 atoms): 15 s (180 k-points, 6 steps) and 16 s (360 k-points, 5 steps) on 16 vCPUs.", "Our DFT code, r²SCAN single point with band energies (12 atoms, 200 k-points, bands at 171 k-points): 13 s on 16 vCPUs (AMD EPYC).", "Our DFT code, r²SCAN single point with density of states (12 atoms, 90 k-points, 720-point k-mesh for the density of states): 12 s on 16 vCPUs (AMD EPYC).", "Our DFT code, r²SCAN+SOC single point with density of states (12 atoms, 90 k-points, 720-point k-mesh for the density of states): 45 s on 16 vCPUs (AMD EPYC).", "Together these used 34 vCPU-minutes."]}}